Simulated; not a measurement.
{"formula": "C12H10ClFN2O2", "space_group": "P-1", "property": "effective masses", "method": {"name": "r²SCAN+rVV10 without spin–orbit coupling or phonons, as the bare bands' conductivity masses, averaged over each edge's carriers at 300 K", "program": "The DFT code and BoltzTraP2 26.3.1"}, "notes": ["A carrier's mass is the harmonic mean over directions.", "The distance to the next band is the least at one k-point, among the states within 0.1 eV of the edge.", "A density-of-states mass gives the effective density of states at 300 K, and can lie under the conductivity mass where a band isn't parabolic.", "Values are capped at 50 mₑ. A heavier mass is only rough, and the interpolation's noise can make it far too light.", "Coordinates of k are in the reciprocal axes of the conventional cell.", "The remaining notes are on the crystal's structure and ground state.", "In a crystal of molecules, the gap in r²SCAN+rVV10 was typically 35 to 45% narrower than by G₀W₀ in our tests."], "structure": {"cell": {"a": 6.659, "b": 7.843, "c": 11.68, "alpha": 83.31, "beta": 83.21, "gamma": 68.18}, "sites": [["C", "2i", -0.001, 0.2333, 0.4791], ["C", "2i", 0.0048, 0.3589, 0.3862], ["C", "2i", 0.1742, 0.1635, 0.5457], ["C", "2i", 0.1844, 0.4126, 0.3607], ["C", "2i", 0.2429, 0.7346, 0.9095], ["C", "2i", 0.2486, 0.9104, 0.8968], ["C", "2i", 0.2549, 0.6448, 0.0193], ["C", "2i", 0.2741, 0.9106, 0.0897], ["C", "2i", 0.2758, 0.731, 0.1128], ["C", "2i", 0.3153, 0.6258, 0.2283], ["C", "2i", 0.3529, 0.215, 0.5239], ["C", "2i", 0.3589, 0.3402, 0.4304], ["H", "2i", 0.0425, 0.575, 0.2169], ["H", "2i", 0.1326, 0.5813, 0.666], ["H", "2i", 0.1396, 0.8083, 0.4993], ["H", "2i", 0.2215, 0.236, 0.9152], ["H", "2i", 0.228, 0.6695, 0.836], ["H", "2i", 0.2406, 0.9869, 0.813], ["H", "2i", 0.2502, 0.5072, 0.0321], ["H", "2i", 0.3218, 0.3365, 0.8123], ["H", "2i", 0.4837, 0.1605, 0.5806], ["H", "2i", 0.4954, 0.3847, 0.4128], ["O", "2i", 0.1896, 0.3482, 0.8627], ["O", "2i", 0.4711, 0.6163, 0.2804], ["N", "2i", 0.1766, 0.5383, 0.2639], ["N", "2i", 0.2602, 0.9985, 0.9858], ["Cl", "2i", 0.275, 0.0371, 0.202], ["F", "2i", 0.1689, 0.0403, 0.6365]], "relaxed_in": "r²SCAN+rVV10", "starting_structure": "a measured one from the Crystallography Open Database"}, "values": {"electron_mass_mₑ": 6.4, "electron_masses_by_direction_mₑ": {"at 18° from the normal to the ac plane": 3.7, "at 11° from [10−1]": 6.0, "at 14° from [111]": 31}, "electron_density_of_states_mass_mₑ": 6.2, "effective_density_of_conduction_states_at_300_K_per_cm3": 3.9e+20, "conduction_bottom_at": "Γ", "distance_to_the_next_conduction_band_eV": 0.01, "hole_mass_mₑ": 15, "hole_masses_by_direction_mₑ": {"at 2° from [1−10]": 5.5, "at 19° from [11−1]": "over 50", "at 13° from [101]": "over 50"}, "hole_density_of_states_mass_mₑ": 11, "effective_density_of_valence_states_at_300_K_per_cm3": 8.7e+20, "valence_top_at": "zone-boundary point k = (0, 0.5, 0.5)", "distance_to_the_next_valence_band_eV": 0.03}, "ground_state": {"method": "r²SCAN+rVV10", "program": "dft", "energy_above_hull_meV_per_atom": 279, "magnetic_order": "none"}, "notes_on_the_results": {"notes": ["Holes, whose edge lies at the zone-boundary point k = (0, 0.5, 0.5): 5.45 mₑ at 2° from [1−10], 92 at 19° from [11−1] and 160 at 13° from [101], with a harmonic mean of 15.0. Their density-of-states mass, with all bands and valleys, is 10.6 mₑ. At the edge's own wavevector, the next band lies 0.21 eV lower. Among the states within 0.1 eV of the edge, that vertical distance falls to about 0.03 eV.", "The remaining notes are on the crystal's structure and ground state.", "Its volume ends 6% smaller than in the measured structure from which it began. The calculation leaves out thermal and zero-point expansion."], "on_the_method": {"known_error": "We have no test on crystals of molecules or on bands as narrow as its electrons' and holes', whose masses depend strongly on the functional, and whose real carriers often hop as small polarons."}}, "run_times": {"this_property": ["r²SCAN+rVV10 single point with band energies, 4 runs (56 atoms, 18 k-points): from 26 s (bands at 307 k-points) to 39 s (bands at 61 k-points) on 16 vCPUs, summing to 2.2 min.", "BoltzTraP2, band interpolation and Boltzmann transport (56 atoms, 5 bands, 328 irreducible k-points): 4 s on 4 vCPUs (AMD EPYC).", "Together these used 35 vCPU-minutes."]}}